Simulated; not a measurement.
{"formula": "InSI", "space_group": "P2_1/c", "property": "relaxed structure and formation energy", "method": {"name": "r²SCAN+rVV10", "program": "dft", "known_error": "On layered crystals in our tests, it missed measured formation enthalpies by 0.08 eV per atom and volumes by 1.9% on average. Its competing phases and elements may have used any of our builds. Put on one zero, their energies agreed within 0.13 meV per atom in nine of ten, but about one magnetic run in fifty ended in another state."}, "notes": ["The values with spin–orbit coupling rest on a further run, with no atom moved. All the others leave it out.", "The hull is built from a list of measured and predicted phases of these elements, in the same method. Most of those were relaxed by a learned potential and then loosely by DFT, which in a few left the potential's cell as it was.", "The formation energy is relative to fcc In, orthorhombic S₈ and solid I₂.", "Our list of phases has no other structure of this formula, so none was compared.", "The gap in r²SCAN+rVV10 is typically 20 to 30% too narrow, by our tests.", "With spin–orbit coupling a gap in r²SCAN+rVV10 is usually too narrow, so it needn't be nearer the real one than the gap without."], "structure": {"cell": {"a": 7.727, "b": 7.28, "c": 7.476, "beta": 114.25}, "sites": [["In", "4e", 0.0756, 0.1686, 0.3688], ["S", "4e", 0.1357, 0.6671, 0.9322], ["I", "4e", 0.3564, 0.1253, 0.146]], "relaxed_in": "r²SCAN+rVV10", "before_relaxation": {"source": "a calculated one, made by putting other elements into a structure from the Materials Project or the Crystallography Open Database and relaxing it with the learned potential PET-OMat", "space_group": "P2_1/c", "cell": {"a": 8.826, "b": 7.338, "c": 7.632, "beta": 114.23}, "sites": [["In", "4e", 0.0756, 0.1723, 0.3802], ["S", "4e", 0.1106, 0.669, 0.9228], ["I", "4e", 0.3294, 0.1316, 0.1566]]}}, "values": {"formation_energy_eV_per_atom": -0.678, "energy_above_hull_meV_per_atom": 25, "cohesive_energy_eV_per_atom": 3.07, "band_gap_eV": 2.38, "gap_is_direct": true, "least_direct_gap_eV": 2.38, "density_g_per_cm3": 4.74, "volume_Å3_per_atom": 31.95, "magnetic_order": "none", "formation_energy_with_spin_orbit_eV_per_atom": -0.671, "band_gap_with_spin_orbit_eV": 2.15, "least_direct_gap_with_spin_orbit_eV": 2.15, "dimensions_of_bonding": 2, "is_polar": false, "nearest_neighbours_Å": {"In–S": 2.48, "In–I": 2.75}, "neighbours": {"In": "3 S (1 at 2.48, 1 at 2.50 and 1 at 2.62 Å) and 2 I at 2.75 and 3.25 Å [InS₃I₂ trigonal bipyramid]", "S": "3 In (1 at 2.48, 1 at 2.50 and 1 at 2.62 Å)", "I": "2 In at 2.75 and 3.25 Å (81° apart)"}, "shortest_distances_of_other_pairs_Å": {"In–In": 3.62}, "lowest_mixture_of_other_formulas": [{"formula": "In2S3", "space_group": "I4_1/amd", "share_of_atoms": 0.556, "formation_energy_eV_per_atom": -0.772, "structure_is_from": "the Materials Project"}, {"formula": "InI3", "space_group": "C2/m", "share_of_atoms": 0.444, "formation_energy_eV_per_atom": -0.614, "structure_is_by_analogy": true}], "energy_above_that_mixture_meV_per_atom": 25}, "measured": ["Measured on InSI (tetragonal): density 4.11 g/cm³ (experimental density, not X-ray)."], "notes_on_the_results": {"notes": ["DFT reaches this structure both by itself and after a learned potential has taken the relaxation's first steps. No distortion of lower symmetry was looked for, except any that an order of spins or orbitals brings, so the crystal may be unstable against one.", "Through its 3 S and 2 I, In shares edges with 3 In, and corners with 2 In (In–S–In 107°).", "The strongest bonds, judged by their lengths, form layers, and the shortest contact between those is S–I at 3.91 Å.", "No moments survive from a start with parallel spins.", "The band gap is direct, at Γ."]}, "run_times": {"relaxation_and_ground_state": ["r²SCAN+rVV10 single point, 3 runs (12 atoms): from 11 s (16 k-points) to 32 s (24 k-points, spin-polarised) on 4 vCPUs, summing to 61 s.", "r²SCAN+rVV10 relaxation, 3 runs (12 atoms): from 9 s (16 k-points, 7 steps) to 16 s (24 k-points, 8 steps) on 16 vCPUs (AMD EPYC), summing to 36 s.", "r²SCAN+rVV10 relaxation (12 atoms, 16 k-points, 2 steps): 6 s on 4 vCPUs (AMD EPYC).", "r²SCAN+rVV10 single point with band energies (12 atoms, 24 k-points, bands at 84 k-points): 12 s on 16 vCPUs (AMD EPYC).", "r²SCAN+rVV10 single point with band energies, 2 runs (12 atoms, 24 k-points): 12 s (bands at 6 k-points) and 18 s (bands at 10 k-points) on 4 vCPUs (Intel Xeon).", "r²SCAN+rVV10+SOC single point with band energies, 2 runs (12 atoms, 16 k-points): 11 s (bands at 13 k-points) and 13 s (with a search for the band edges over many further k-points) on 16 vCPUs (AMD EPYC).", "Together these used 26 vCPU-minutes."]}}